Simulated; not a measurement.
{"formula": "Rb3CeF6", "space_group": "Fm-3m", "property": "refractive index and optical absorption", "method": {"name": "r²SCAN+U by independent particles, moved to HSE06's gap, without excitons, local fields, phonons or spin–orbit coupling", "program": "dft", "known_error": "We have no test on magnets, and in our tests on 54 other crystals with direct gaps over 1.2 eV, it missed the refractive index measured below the gap by 3% on average."}, "notes": ["Spin–orbit coupling, which is left out, splits a partly filled f shell, and may change the gap and this spectrum markedly.", "The onsets share the error of HSE06's gap. We have no test on such magnets, and in our tests on 44 magnetic insulators of 3d metals HSE06 missed the measured gap by 0.7 eV on average.", "The remaining notes are on the crystal's structure and ground state.", "A real form can lie above another if it is made at high pressure or temperature. DFT can also misrank two forms, as r²SCAN puts rutile above anatase, and hcp Co above bcc.", "In our tests on UO₂, CeO₂ and CeF₃, the gap in r²SCAN+U was about 1 to 3 eV too narrow (against the measured gaps in Chen and Kaltsoyannis, J. Phys. Chem. C 126, 11426, 2022; Lukens et al., Chemical Science, 2023; and Itoh et al., Journal of Luminescence, 2009).", "r²SCAN+U can choose the wrong magnetic order, or give one to a crystal that really has none."], "caution": "Some of these results are doubtful; see the notes after them.", "structure": {"cell": {"a": 9.819}, "sites": [["Rb", "4a", 0, 0, 0], ["Rb", "8c", 0.25, 0.25, 0.25], ["Ce", "4b", 0.5, 0.5, 0.5], ["F", "24e", 0.2679, 0, 0]], "relaxed_in": "r²SCAN+U (U = 1 eV on Ce)", "starting_structure": "a calculated one from the Materials Project"}, "values": {"refractive_index_at_long_wavelengths": 1.41, "electronic_permittivity": 1.98, "refractive_index_at_589_nm": 1.42, "abbe_number": 75, "onset_of_direct_absorption_at_1_per_μm_eV": 5.33, "onset_above_band_gap_eV": 2.56, "onset_of_direct_absorption_at_10_per_μm_eV": 5.45, "direct_absorption_at_589_nm_per_μm": 0, "efficiency_of_an_ideal_solar_cell_0.5_μm_thick_by_direct_absorption_percent": 0.0}, "ground_state": {"method": "r²SCAN+U", "program": "dft", "energy_above_hull_meV_per_atom": 106, "magnetic_order": "ferromagnetic", "kind_of_order_is_decided_in_this_method": false}, "notes_on_the_results": {"notes": ["Every transition is moved up by 1.42 eV, which makes the least direct gap 2.77 eV, as in HSE06. That is also its band gap.", "The transition across r²SCAN+U's least direct gap, at Γ, is forbidden or nearly so: its Kane energy 2|p|²/m is under 0.01 eV. No transition at that point up to 3.0 eV higher has a mean Kane energy of 1 eV.", "Direct absorption that is under 1 per μm, but can still matter in a thick piece, begins at the least direct gap of 2.77 eV.", "Up to 10 eV, the mean ε₂, smoothed, has peaks of 0.33 at 5.5 eV and 1.0 at 9.7 eV.", "Sunlight (AM1.5G) offers 3.4 mA/cm² above the band gap of 2.76 eV, of which a film 500 nm thick on a mirror, with no reflection at its front, absorbs 0.0. With only the radiative loss of a perfect absorber with that gap, a film's efficiency would be 0.0%. That is as uncertain as the absorption near the edge.", "The shift exceeds the gap that it corrects, so the strength of the absorption near the edge is uncertain. Where that absorption is strong, the index is uncertain too, even at long wavelengths. In a magnet one shift for all transitions is crude, and those within an ion's own shell, which colour many such crystals, are missing. r²SCAN+U misplaces the f levels of Ce, so the transitions from or to them are unreliable.", "The remaining notes are on the crystal's structure and ground state.", "Another structure of this formula, one from Alexandria in space group P2_1/c, lies 80 meV per atom below the crystal.", "The magnetic order is undecided, since the lowest states are too close to rank with confidence."]}, "run_times": {"this_property": ["HSE06 single point with band energies (10 atoms, 3×3×3 k-mesh, bands at 3 k-points, spin-polarised): 1.9 min on 16 vCPUs (AMD EPYC).", "r²SCAN+U single point with independent-particle optics, 2 runs (10 atoms, 6×6×6 k-mesh, spin-polarised): 29 s (1 k-point for the optics, 28 empty bands) and 2.2 min (57 empty bands) on 4 vCPUs (AMD EPYC).", "Together these used 42 vCPU-minutes."]}}